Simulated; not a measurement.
{"formula": "ScCoSn", "space_group": "P-62m", "property": "Mössbauer parameters", "of": {"nucleus": "119Sn"}, "method": {"name": "r²SCAN", "program": "dft", "known_error": "In our tests its isomer shifts missed 27 measured ones by 0.12 mm/s on average, and its splittings were typically a quarter off, and too large for tin(II)."}, "notes": ["The parameters are for atoms at rest. Velocities are for the γ ray of 23.87 keV. The splitting has the sign of eQVzz, for the excited level's tabulated quadrupole moment Q of −132 mb (Stone, IAEA, INDC(NDS)-0833, 2021).", "The hyperfine field rests on the calculated magnetic order, leaves out its orbital and dipolar parts, and isn't given as a value. At Sb in Pd₂MnSb it was 15% too large (Phys. Rev. C 13, OSTI 7362589).", "The isomer shift is against CaSnO₃ or SnO₂, from the density at the nucleus by a straight line that is fitted to the measured shifts of 27 sites. How well it ranks similar crystals hasn't been tested.", "Spin–orbit coupling is left out, which can move the gradients at and beside Sn. In our tests it moved some heavy elements' by next to nothing, and Bi's in Bi₂Se₃ by over half.", "The gradients are those of the magnetic state, whose order, uneven filling of the orbitals or slight distortion can give a site a gradient or an asymmetry that the structure's symmetry forbids.", "A range runs over a site's atoms, which the magnetic state makes differ.", "The remaining notes are on the crystal's structure and ground state.", "r²SCAN puts the magnetic metals Cr, Fe and Co too low in energy beside many of their compounds, so one that has been made can seem unstable, most of all where that element is among its competing phases.", "r²SCAN can give a metal moments that are too large, or that the real one lacks, and can choose the wrong order."], "caution": "The crystal's structure or ground state is in some doubt; see the notes after the results.", "structure": {"cell": {"a": 7.352, "c": 3.363}, "sites": [["Sc", "3f", 0.3914, 0, 0], ["Co", "1a", 0, 0, 0], ["Co", "2d", "1/3", "2/3", 0.5], ["Sn", "3g", 0.724, 0, 0.5]], "relaxed_in": "r²SCAN", "starting_structure": "a calculated one from the Alexandria database"}, "values": {"sites": {"Sn": {"isomer_shift_mm_per_s": 1.64, "quadrupole_splitting_mm_per_s": {"from": -1.26, "to": -1.22}, "Vzz_1e21_V_per_m2": {"from": 14.1, "to": 14.8}, "asymmetry": {"from": 0.41, "to": 0.52}, "Vzz_axis": "along c", "contact_hyperfine_field_T": null}}}, "ground_state": {"method": "r²SCAN", "program": "dft", "energy_above_hull_meV_per_atom": 41, "magnetic_order": "antiferromagnetic"}, "notes_on_the_results": {"notes": ["At Sn the calculation gives a contact hyperfine field of size 2.5 to 4.8 T.", "By Löwdin's projections, Sn's valence shell holds 1.39 s and 3.19 p electrons, of which the p orbital along the axis of Vzz holds 0.94 electrons, and the two across it 1.13 each on average. These counts move charge from anions to cations, so they compare only between sites with like neighbours, and to about 0.03 electron. In our tests an imbalance of under 0.2 electron followed the gradient poorly. In a few test crystals an s electron was worth about +3.6 mm/s of shift, and a p electron −0.4.", "The remaining notes are on the crystal's structure and ground state.", "Another structure of this formula, one from the Materials Project in space group Pnma, lies 18 meV per atom below the crystal.", "In its magnetic order, a distortion shifts atoms by up to 0.03 Å, which is averaged out in the structure that is given."]}, "run_times": {"this_property": ["r²SCAN single point with electric field gradients, 2 runs (18 atoms, spin-polarised): 78 s (288 k-points) and 1.9 min (600 k-points) on 16 vCPUs (AMD EPYC).", "r²SCAN single point (18 atoms, 360 k-points, spin-polarised): 1.9 min on 16 vCPUs (AMD EPYC).", "Together these used 81 vCPU-minutes."]}}